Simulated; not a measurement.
{"formula": "SrRuO3", "space_group": "I4/mcm", "property": "dilute substitutional solute", "of": {"solute": "Co"}, "method": {"name": "r²SCAN supercell, relaxed in a fixed cell and corrected for its strain", "program": "dft", "known_error": "In pure non-magnetic metals, plain r²SCAN missed 22 measured heats of solution by 0.13 eV on average and up to 0.5, 32 changes of volume by 0.6 Å³ and up to 3.8, with transition metals' the worst, and 18 bindings with a vacancy by 0.07 eV and up to 0.2, and all three heats at saturation were 0.3 to 0.7 eV too high; no compound was checked; no magnet was checked in this functional."}, "notes": ["Those differ slightly, which adds to the error of any difference between the runs, and can by itself fail a check.", "One atom of Co took the place of one of Ru or Sr or O in a ferromagnetic supercell of 60 atoms that repeats every 9.6 Å, and the atoms were relaxed in the fixed cell. Each of four unlike sites was calculated.", "An element's sites are numbered in the order in which the structure lists them.", "The remaining notes are on the crystal's structure and ground state.", "A real form can lie above another if it is made at high pressure or temperature. DFT can also misrank two forms, as r²SCAN puts rutile above anatase, and hcp Co above bcc.", "Without a U, r²SCAN can turn an insulating oxide or halide with moments into a metal.", "r²SCAN can give a metal moments that are too large, or that the real one lacks, and can choose the wrong order."], "caution": "The crystal's structure or ground state is in some doubt; see the notes after the results.", "structure": {"cell": {"a": 5.519, "c": 7.965}, "sites": [["Sr", "4b", 0, 0.5, 0.25], ["Ru", "4c", 0, 0, 0], ["O", "4a", 0, 0, 0.25], ["O", "8h", 0.2059, 0.7059, 0]], "relaxed_in": "r²SCAN", "starting_structure": "a calculated one from the Materials Project"}, "values": {"replaces": "Ru", "heat_of_solution_from_its_element_eV": -1.93, "chemical_potential_of_the_replaced_atom_for_that_heat_from_its_element_eV": -1.12, "heat_of_solution_at_saturation_eV": -0.17, "change_of_volume_Å3_per_solute_atom": -1.1, "solute_moment_μB": 2.6}, "ground_state": {"method": "r²SCAN", "program": "dft", "energy_above_hull_meV_per_atom": 6, "magnetic_order": "ferromagnetic"}, "notes_on_the_results": {"notes": ["Its heat of solution on Ru is −1.93 eV, counted from ferromagnetic fcc Co (space group Fm-3m, lower in r²SCAN than its usual form), so dissolving it gives off heat. That is for the growth of the host that favours the solute most, with a chemical potential, counted from the element at 0 K, of −1.12 eV for Ru, in equilibrium with solid Sr₅Ru₄O₁₅ (structure by analogy). The heat would be 0.66 eV on Sr, 3.99 eV on O1 and 4.43 eV on O2, in the growth that favours each. So those differences needn't be site preferences. The Co prefers the site of Ru to that of Sr by 2.59 eV where the host is grown poorest in Ru or Sr, and the site of Ru to that of Sr by 2.43 eV where it is poorest in O. At saturation the heat on Ru is −0.17 eV, with chemical potentials, counted from the elements at 0 K, of −0.65 eV for Co and 0.00 eV for Ru, in equilibrium with solid Sr₃CoRu₂O₉ from Alexandria. That heat depends on how stable solid Sr₃CoRu₂O₉ really is, for which only a predicted structure was used. With little or no cost even then, it may dissolve far beyond the dilute limit, or form a compound that isn't listed. r²SCAN puts the magnetic metal Co too low in energy beside many of its compounds, so a heat that is counted from it may be some tenths of an eV too high, above all where the solute loses its moment.", "With the Co on Ru, relaxing moves the nearest atoms: 6 O by 0.03 Å outwards on average. The Co stays on the site, and as nearest neighbours has 6 O at 1.99 to 2.06 Å. By the cell's stress and the host's bulk modulus, each atom of Co would shrink the crystal by 1.1 Å³, or 9% of a mean atom's volume. The solute is set against the supercell relaxed without it, which lies 0.08 eV under the undistorted crystal. The Co has a moment of 2.62 μB, along the host's. It changes the crystal's net moment by +2.90 μB.", "On Sr the Co would change the volume by −5.1 Å³, ends 0.79 Å off the site, has a moment of 2.43 μB against the host's, and has 4 O at 2.06 Å. On O1 it would change the volume by +12.2 Å³, ends 0.94 Å off the site, has a moment of 1.34 μB along the host's, and has 2 O at 1.91 Å and 2 Ru at 2.19 Å.", "With the Co on O2, a check fails. One Sr lies 6.2 Å away, about as far as the supercell reaches, yet its bond to one O, which is 4.6 Å from the defect, goes from 3.03 to 2.70 Å. So the distortion may be that of the defect and its copies together, and a lone one's may differ. That bears only on a much dearer site's figure.", "No site between the atoms was calculated. Each cell was relaxed again after the Co had been pushed 0.3 Å off its place, so that no symmetry could hold it. That gained no more than 0.02 eV. A lower form may still have been missed. Zero-point motion and the entropy of vibrations are left out.", "The remaining notes are on the crystal's structure and ground state.", "The crystal lies 6 meV per atom above another structure of this formula, one from the Materials Project in space group Pnma.", "The Ru ions lie on a symmetry axis and, by a rough count from the net moment, may have their d level partly filled, and no run started from a Jahn–Teller distortion that alternates from ion to ion. So r²SCAN could have missed a gap that needs such a distortion, or an order of the orbitals or charges.", "The ground state leaves out spin–orbit coupling, which is strong on Ru, and can change or remove the moments, and with them the order and any gap."]}, "run_times": {"this_property": ["Choice of a supercell: 2 s on 16 vCPUs (AMD EPYC).", "r²SCAN single point, 15 runs (spin-polarised): from 26 s (10 atoms, 1,296 k-points) to 14 min (60 atoms, 216 k-points) on 16 vCPUs (AMD EPYC), summing to 67 min.", "r²SCAN single point, 3 runs (60 atoms, 216 k-points, spin-polarised): 7.3 to 8.8 min each on 32 vCPUs (AMD EPYC), summing to 24 min.", "r²SCAN relaxation in a fixed cell, 13 runs (60 atoms, 3×3×3 k-mesh, spin-polarised): from 69 s (5 steps) to 11 min (14 steps) on 16 vCPUs (AMD EPYC), summing to 56 min.", "r²SCAN single point, with its SCF unconverged (60 atoms, 3×3×3 k-mesh, spin-polarised): 16 min on 16 vCPUs (AMD EPYC).", "r²SCAN single point (60 atoms, 3×3×3 k-mesh, spin-polarised): 16 min on 32 vCPUs (AMD EPYC).", "Together these used 58 vCPU-hours.", "Its runs, timed or not, include those on the perfect crystal, but not any shared ones behind its elements' energies and its competing phases."]}}